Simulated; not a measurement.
{"material": "AlN with Y on 50% of the cation sites, stress-free", "series": ["AlN with 24 X on cation sites, in a cell of 48 formula units, stress-free: the element X changes", "AlN with n Y on cation sites, in a cell of 48 formula units, stress-free: the number n changes"], "method": "Plane-wave PAW DFT in our DFT code, with static nuclei, in a neutral periodic cell of 48 formula units, Al24Y24N48. Structures were searched with the learned potential PET-MAD, which also proposed the steps, and relaxed on r²SCAN+rVV10's forces at the k-point (¼, ¼, ¼). Values in r²SCAN, PBEsol and LDA are each relaxed again in that functional, on its own lattice, and HSE06's are single points on the r²SCAN+rVV10 structures. Energies, gaps and charges are taken on four k-points that include Γ, after a search for lower electronic states, which also tries spin in the main method, and in the others if the gap is narrow. A gap is between the last filled and the first empty level there, a defect's included. The smooth cutoff is centred at 570 eV, or 510 eV in HSE06. The cell's size and c/a are free, and it keeps its hexagonal shape. The cations are in one fixed quasi-random arrangement. Coordinations are Hoppe's effective ones, with their weighted bond lengths. The dopants' and vacancies' sites aren't searched again in the reversed state, so it can differ in energy. Uniform reversal is a climbing elastic band on which the columns of atoms along c are held in step. The atoms are otherwise free. A barrier is its top over the starting state. That top wasn't tested for a second unstable direction, so a lower way may lie beside it. The polarisation is half the charge that a reversal moves along c, by Berry phases. Those phases, and the images' and the reversed state's energies, are at (¼, ¼, ¼). The steepest slope is the field along c at which the band's own path would run downhill throughout. Nothing is relaxed in a field, so it only estimates the intrinsic coercive field. Real films switch by nuclei and moving walls, at lower fields. The free path holds no atoms, and its barrier depends on the cell's size. It was searched with PET-MAD, on which its way between the saddles rests. The other methods have only the saddle that is highest in the main one.", "known_errors": ["The checks against measurements give mean differences, for r²SCAN+rVV10 unless another method is named. Our marks were set beforehand. A value's is in brackets, and changes between compositions or stresses have to be within 50% of their size, with 80% going the right way.", "The polarisation, against the remanent one of AlScN, AlBN, AlYN, AlGdN, GaScN and ZnMgO films: 7% off on 15 values (mark 10%); the changes are 37% off; 6 of 6 go the right way. This met our marks.", "The steepest slope of a uniform reversal's energy against its polarisation, in stress-free cells, against alloy films' coercive fields: 4.0 times as large on 9 values (mark 50%). This missed our marks. In clamped AlScN it's 6 times. Films switch by nuclei and moving walls.", "That slope's relative changes, against those of coercive fields: the changes are 39% off; 12 of 14 go the right way. This met our marks.", "Barriers have no measured values. Other dopants weren't checked, nor the effects of vacancies.", "VASP's r²SCAN+rVV10 differs by 1% on 6 barriers (of 228 meV per formula unit on average).", "In undoped crystals, on 24 barriers (of 409 meV per formula unit on average), the differences from the RPA are 3% for r²SCAN+rVV10, 4% for r²SCAN, 8% for PBEsol, 4% for LDA and 2% for HSE06.", "The free path is searched twice, the second time harder, and the lower sound one is kept. ", "Our DFT code warns that the Berry phases' mesh is coarse, but 2×2×4 k-points changed 7 polarisations by 0.2% at most.", "Another quasi-random arrangement of the dopants changed 12 uniform barriers by 4% on average, and 19 meV per formula unit at most."], "starting_state": {"r²SCAN+rVV10": {"a_A": 3.511, "c_A": 5.143, "c_over_a": 1.465, "mean_u": 0.4088, "least_and_most_buckling_of_a_column_A": [0.15, 0.7], "volume_per_cation_site_A3": 27.46, "by_element": {"Al": {"coordination": 3.8, "bond_A": 1.924, "bader_charge_e": 2.47}, "Y": {"coordination": 4.1, "bond_A": 2.26, "bader_charge_e": 1.96}, "N": {"coordination": 3.3, "bond_A": 2.023, "bader_charge_e": -2.22}}}, "gap_eV": {"r²SCAN+rVV10": 2.62, "HSE06": 3.35}}, "uniform_reversal": {"by the layered hexagonal structure": {"motion": "Each buckled layer flattens, and buckles the other way.", "barrier_meV_per_formula_unit": {"r²SCAN+rVV10": 144.5, "r²SCAN": 150.8, "PBEsol": 113.0, "LDA": 113.6, "HSE06": 140.5}, "polarisation_uC_per_cm2": {"r²SCAN+rVV10": 83.5, "r²SCAN": 84.5, "PBEsol": 82.1, "LDA": 82.3}, "steepest_slope_as_a_field_there_and_back_MV_per_cm": {"r²SCAN+rVV10": [15.1, 15.8], "r²SCAN": [15.3, 16.7], "PBEsol": [12.1, 12.7], "LDA": [12.6, 12.9]}, "reversed_state's_energy_meV_per_formula_unit": {"r²SCAN+rVV10": 13.6, "r²SCAN": 15.3, "PBEsol": 9.9, "LDA": 9.4}, "r²SCAN+rVV10": {"anions'_mean_travel_against_the_cations_A": 0.936, "effective_charge_of_an_anion_over_that_travel_e": -3.06, "images": {"charge_switched_uC_per_cm2": [0.0, 1.2, 8.5, 19.8, 36.7, 59.2, 85.2, 112.5, 135.3, 150.7, 160.4, 167.3, 167.1], "energy_meV_per_formula_unit": [0.0, 0.8, 11.0, 37.8, 80.5, 125.1, 144.2, 125.3, 85.1, 47.1, 21.8, 13.5, 13.6], "largest_force_left_eV_per_A": 0.06}}, "top": {"r²SCAN+rVV10": {"a_A": 3.637, "c_A": 4.698, "c_over_a": 1.291, "mean_u": 0.5016, "least_and_most_buckling_of_a_column_A": [-0.02, 0.01], "volume_per_cation_site_A3": 26.91, "by_element": {"Al": {"coordination": 3.7, "bond_A": 1.957, "bader_charge_e": 2.47}, "Y": {"coordination": 4.6, "bond_A": 2.279, "bader_charge_e": 1.96}, "N": {"coordination": 3.5, "bond_A": 2.067, "bader_charge_e": -2.22}}}, "gap_eV": {"r²SCAN+rVV10": 1.59, "HSE06": 2.23}}}}, "lowest_free_path_found": {"search": "PET-MAD relaxed 10 paths, towards 1 reversed state. The one that was kept, by its r²SCAN+rVV10 top, began as the route by the layered hexagonal structure, taken by single columns. It has 17 high summits in PET-MAD, of which r²SCAN+rVV10 refined 2.", "barrier_meV_per_formula_unit": {"r²SCAN+rVV10": 30.7, "r²SCAN": 29.1, "PBEsol": 29.7, "LDA": 30.8, "HSE06": 27.4}, "r²SCAN+rVV10": {"barrier_eV_per_cell": 1.47, "barrier_over_the_lowest_uniform_one": 0.21, "columns_at_the_top": {"under a fifth of the way": 12, "on their way": 4, "over four fifths of the way": 8}}, "top": {"r²SCAN+rVV10": {"a_A": 3.539, "c_A": 5.101, "c_over_a": 1.441, "mean_u": 0.489, "least_and_most_buckling_of_a_column_A": [-0.69, 0.72], "volume_per_cation_site_A3": 27.67, "by_element": {"Al": {"coordination": 3.8, "bond_A": 1.913, "bader_charge_e": 2.47}, "Y": {"coordination": 4.2, "bond_A": 2.275, "bader_charge_e": 1.98}, "N": {"coordination": 3.2, "bond_A": 2.016, "bader_charge_e": -2.22}}}, "gap_eV": {"r²SCAN+rVV10": 2.43, "HSE06": 3.15}}}, "changes": {"from": "AlN, stress-free", "the barrier to uniform reversal by the layered hexagonal structure, in meV per formula unit": {"r²SCAN+rVV10": -81.7, "r²SCAN": -84.0, "PBEsol": -81.5, "LDA": -80.5, "HSE06": -83.1, "methods_agree_on_the_sign": "yes"}, "the barrier on the lowest free path found, in meV per formula unit": {"r²SCAN+rVV10": -64.3, "r²SCAN": -62.3, "PBEsol": -62.8, "LDA": -65.2, "HSE06": -64.6, "methods_agree_on_the_sign": "yes"}, "the polarisation that reverses by the layered hexagonal structure, in μC/cm²": {"r²SCAN+rVV10": -51.5, "r²SCAN": -50.2, "PBEsol": -51.7, "LDA": -53.7, "methods_agree_on_the_sign": "yes"}}, "r²SCAN+rVV10_structure_at_the_top_by_the_layered_hexagonal_structure": {"cell_A": [[10.912, 0.0, 0.0], [0.0, 12.6, 0.0], [0.0, 0.0, 9.395]], "fractional_positions": {"Al": "0.9988 0.0174 0.9618; 0.1527 0.2447 0.9662; 0.9946 0.0162 0.4879; 0.1496 0.2514 0.4861; 0.9891 0.1779 0.7104; 0.1410 0.4065 0.7149; 0.9916 0.6673 0.2372; 0.9875 0.4931 0.4831; 0.9857 0.6555 0.7121; 0.3454 0.1872 0.2384; 0.5022 0.4148 0.2350; 0.5145 0.2599 0.4832; 0.5169 0.9187 0.2261; 0.5160 0.9646 0.7255; 0.8369 0.2505 0.9656; 0.6771 0.0044 0.4921; 0.8347 0.2512 0.4865; 0.6805 0.1759 0.7151; 0.8369 0.4091 0.7091; 0.6749 0.4903 0.9730; 0.8365 0.9100 0.2559; 0.6772 0.4916 0.4805; 0.8320 0.7196 0.4855; 0.6840 0.6420 0.7213", "Y": "0.9969 0.1630 0.2323; 0.1520 0.4035 0.2322; 0.9844 0.4931 0.9636; 0.1465 0.7619 0.9738; 0.1568 0.9338 0.2297; 0.1412 0.7549 0.4780; 0.1678 0.9380 0.7232; 0.3463 0.0190 0.9795; 0.5177 0.2569 0.9789; 0.3546 0.0202 0.4741; 0.3336 0.2009 0.7200; 0.5176 0.4306 0.7224; 0.3252 0.4779 0.9779; 0.5054 0.7391 0.9499; 0.3263 0.6664 0.2279; 0.3275 0.4766 0.4753; 0.5098 0.7488 0.5014; 0.3096 0.6484 0.7251; 0.6896 0.0023 0.9728; 0.6642 0.1586 0.2463; 0.8240 0.4158 0.2365; 0.8333 0.7519 0.9758; 0.6671 0.6621 0.2326; 0.8414 0.9138 0.7052", "N": "0.9754 0.9941 0.2415; 0.1833 0.2291 0.2501; 0.9921 0.1714 0.4840; 0.1323 0.4045 0.4774; 0.9966 0.0287 0.7123; 0.1358 0.2570 0.7061; 0.9944 0.1730 0.9630; 0.1453 0.3899 0.9738; 0.9919 0.5200 0.2364; 0.1379 0.7521 0.2292; 0.9802 0.6451 0.4934; 0.1581 0.9442 0.4766; 0.9928 0.4923 0.7147; 0.1304 0.7537 0.7228; 0.9922 0.6622 0.9603; 0.1559 0.9509 0.9761; 0.3850 0.0219 0.2279; 0.4950 0.2638 0.2385; 0.3445 0.2020 0.4779; 0.5244 0.4115 0.4793; 0.3542 0.0233 0.7251; 0.5322 0.2535 0.7234; 0.3176 0.1962 0.9806; 0.5206 0.4290 0.9792; 0.3418 0.4814 0.2298; 0.4967 0.7719 0.2316; 0.3198 0.6617 0.4769; 0.5298 0.9261 0.5282; 0.3019 0.4685 0.7245; 0.5138 0.6799 0.7242; 0.3174 0.6607 0.9754; 0.5136 0.9153 0.9263; 0.6740 0.9743 0.2445; 0.8293 0.2480 0.2482; 0.6695 0.1678 0.4874; 0.8337 0.4112 0.4839; 0.6775 0.0247 0.7220; 0.8351 0.2541 0.7049; 0.6954 0.1739 0.9726; 0.8128 0.3981 0.9645; 0.6465 0.4898 0.2418; 0.8487 0.7548 0.2526; 0.6831 0.6459 0.4782; 0.8373 0.9307 0.4772; 0.7013 0.4970 0.7141; 0.8280 0.7289 0.7077; 0.6783 0.6382 0.9755; 0.8680 0.9252 0.9829"}}, "run_times": ["one route's r²SCAN+rVV10 relaxations and elastic bands in our DFT code, with starts and steps from PET-MAD (96 atoms): 1,137 s on 4 vCPUs (AMD EPYC).", "a search for paths with PET-MAD, and its r²SCAN+rVV10 saddles in our DFT code, 2 runs (96 atoms): 2,231 to 3,981 s each on 16 vCPUs (AMD EPYC).", "r²SCAN+rVV10 single points in our DFT code, with a search for lower electronic states and Bader charges (96 atoms): 493 s on 16 vCPUs (AMD EPYC).", "the phases, bands and saddle relaxed again in r²SCAN, in our DFT code, with steps from PET-MAD (96 atoms): 795 s on 8 vCPUs (AMD EPYC).", "r²SCAN single points in our DFT code, with a search for lower electronic states (96 atoms): 207 s on 16 vCPUs (AMD EPYC).", "the phases, bands and saddle relaxed again in PBEsol, in our DFT code, with steps from PET-MAD (96 atoms): 734 s on 8 vCPUs (AMD EPYC).", "PBEsol single points in our DFT code, with a search for lower electronic states (96 atoms): 57 s on 16 vCPUs (AMD EPYC).", "the phases, bands and saddle relaxed again in LDA, in our DFT code, with steps from PET-MAD (96 atoms): 598 s on 8 vCPUs (AMD EPYC).", "LDA single points in our DFT code, with a search for lower electronic states (96 atoms): 63 s on 16 vCPUs (AMD EPYC).", "HSE06 single points in our DFT code, with a search for lower electronic states (96 atoms): 46 s on one H200.", "r²SCAN+rVV10 single points in our DFT code, with a search for lower electronic states and Berry phases (96 atoms): 399 s on 8 vCPUs (AMD EPYC).", "r²SCAN single points in our DFT code, with a search for lower electronic states and Berry phases (96 atoms): 322 s on 16 vCPUs (AMD EPYC).", "PBEsol single points in our DFT code, with a search for lower electronic states and Berry phases (96 atoms): 106 s on 16 vCPUs (AMD EPYC).", "LDA single points in our DFT code, with a search for lower electronic states and Berry phases (96 atoms): 84 s on 16 vCPUs (AMD EPYC)."]}